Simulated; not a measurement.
{"formula": "Na2CaF4", "space_group": "I4_1/amd", "property": "relaxed structure and formation energy", "method": {"name": "r²SCAN", "program": "dft", "known_error": "On oxides and halides in our tests, it missed measured formation enthalpies by 0.07 eV per atom and volumes by 1% on average. Its competing phases and elements may have used any of our builds. Put on one zero, their energies agreed within 0.13 meV per atom in nine of ten, but about one magnetic run in fifty ended in another state."}, "notes": ["A learned potential took the relaxation's first steps, and DFT finished it. No distortion of lower symmetry was looked for, except any that an order of spins or orbitals brings, so the crystal may be unstable against one.", "The hull is built from a list of measured and predicted phases of these elements, in the same method. Most of those were relaxed by a learned potential and then loosely by DFT, which in a few left the potential's cell as it was.", "The formation energy is relative to bcc Na, fcc Ca and F₂ molecules.", "The gap of a halide in r²SCAN is typically 25 to 35% too narrow, by our tests."], "structure": {"origin_choice": 2, "cell": {"a": 7.134, "c": 7.055}, "sites": [["Na", "8c", 0, 0, 0], ["Ca", "4b", 0, 0.25, 0.375], ["F", "16h", 0, 0.0615, 0.6857]], "relaxed_in": "r²SCAN", "before_relaxation": {"source": "a calculated one from the Alexandria database", "space_group": "I4_1/amd", "origin_choice": 2, "cell": {"a": 7.234, "c": 7.227}, "sites": [["Na", "8c", 0, 0, 0], ["Ca", "4b", 0, 0.25, 0.375], ["F", "16h", 0, 0.0596, 0.6864]]}}, "values": {"formation_energy_eV_per_atom": -3.457, "energy_above_hull_meV_per_atom": 49, "cohesive_energy_eV_per_atom": 4.56, "band_gap_eV": 7.52, "gap_is_direct": true, "least_direct_gap_eV": 7.52, "density_g_per_cm3": 3.0, "volume_Å3_per_atom": 12.82, "magnetic_order": "none", "dimensions_of_bonding": 3, "is_polar": false, "nearest_neighbours_Å": {"Ca–F": 2.26, "Na–F": 2.26}, "neighbours": {"Na": "6 F (2 at 2.26 and 4 at 2.28 Å) [NaF₆ octahedron, angles 72 to 108°]", "Ca": "8 F (4 at 2.26 and 4 at 2.57 Å)", "F": "3 Na (1 at 2.26 and 2 at 2.28 Å) and 2 Ca at 2.26 and 2.57 Å"}, "shortest_distances_of_other_pairs_Å": {"Na–Na": 3.08, "Na–Ca": 3.19, "Ca–Ca": 3.98}, "lowest_mixture_of_other_formulas": [{"formula": "NaF", "space_group": "Fm-3m", "share_of_atoms": 0.571, "formation_energy_eV_per_atom": -2.951, "structure_is_from": "the Materials Project"}, {"formula": "CaF2", "space_group": "Fm-3m", "share_of_atoms": 0.429, "formation_energy_eV_per_atom": -4.245, "structure_is_from": "the Materials Project"}], "energy_above_that_mixture_meV_per_atom": 49}, "notes_on_the_results": {"notes": ["Through its 6 F, Na shares faces with 2 Ca, edges with 6 Na, and corners with 6 Ca. Through its 8 F, Ca shares faces with 4 Na, edges with 4 Ca, and corners with 12 Na.", "Another structure of this formula, one built by analogy with a form of Cs₂CaF₄, in space group I4/mmm, lies 175 meV per atom above the crystal.", "No moments survive from a start with parallel spins.", "The band gap is direct, at Γ."]}, "run_times": {"relaxation_and_ground_state": ["The learned potential PET-MAD, first guess at the structure, which DFT may not use (14 atoms): 10 s on 4 vCPUs (AMD EPYC).", "r²SCAN single point, 2 runs (14 atoms): 12 s (4×4×4 k-mesh, spin-polarised) and 14 s (6×6×6 k-mesh) on 4 vCPUs (Intel Xeon).", "r²SCAN relaxation (14 atoms, 4×4×4 k-mesh, 4 steps): 15 s on 4 vCPUs (Intel Xeon).", "r²SCAN single point with band energies, 2 runs (14 atoms, 4×4×4 k-mesh): 8 s (bands at 3 k-points) and 16 s (bands at 36 k-points) on 4 vCPUs (Intel Xeon).", "Together these used 5.0 vCPU-minutes."]}}